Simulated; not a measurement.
{"formula": "KNaAl2H8", "space_group": "R-3m", "property": "spin–orbit splittings at the band edges", "method": {"name": "r²SCAN with spin–orbit coupling", "program": "dft", "known_error": "In our tests on 11 semiconductors with no atom heavier than tellurium, r²SCAN's split-off energies were typically 5% under the measured ones (in Carrier and Wei, arXiv:cond-mat/0403409), while its gaps are usually too narrow, and its spin splittings have had only one test against measurement (Sakano et al., arXiv:1205.3005)."}, "notes": ["The bands, and so the gap, were made self-consistent with spin–orbit coupling, with no atom moved.", "The crystal has an inversion, which with time reversal keeps every level twofold, so no band's spins are split.", "Coordinates of k are in the reciprocal axes of the conventional cell.", "The remaining notes are on the crystal's structure and ground state.", "The gap in r²SCAN is typically 20 to 30% too narrow, by our tests."], "structure": {"cell": {"a": 5.466, "c": 18.911}, "sites": [["K", "3a", 0, 0, 0], ["Na", "3b", 0, 0, 0.5], ["Al", "6c", 0, 0, 0.2282], ["H", "6c", 0, 0, 0.1425], ["H", "18h", 0.1718, 0.8282, 0.4099]], "relaxed_in": "r²SCAN", "starting_structure": "a calculated one from the Open Quantum Materials Database"}, "values": {"r²SCAN_gap_without_the_coupling_eV": 5.36, "r²SCAN_gap_with_the_coupling_eV": 5.36, "valence_top_at": "near k = (0.24, 0.38, 1.01)", "conduction_bottom_at": "zone-boundary point k = (0, 0, 1.5)", "valence_spin_splitting_meV": 0, "valence_spin_splitting_coefficient_α_eV_Å": 0, "conduction_spin_splitting_meV": 0, "conduction_spin_splitting_coefficient_α_eV_Å": 0}, "ground_state": {"method": "r²SCAN", "program": "dft", "energy_above_hull_meV_per_atom": 6, "magnetic_order": "none"}, "notes_on_the_results": {"notes": ["Without the coupling, neither edge is a threefold level that lies clear of the other bands, so no split-off energy is given."]}, "run_times": {"this_property": ["r²SCAN+SOC single point with band energies (12 atoms, 108 k-points, with a search for the band edges over many further k-points): 6 s on 16 vCPUs (AMD EPYC)."]}}